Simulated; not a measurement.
{"series": "Crystals of Cu with 1 ligand bound by 1 C, 1 ligand bound by 1 Si", "what_changes": "the ligands, or the crystal's form", "about": "These values are gathered from the members' own records, and the series may have further members that aren't given here. A pair of members is compared in the methods that have both. The methods disagree on it if two put it in opposite orders, each by more than any stated margin, and it's otherwise too close to tell if one is within that margin. Signs are counted likewise. A percentage is null where the mean size is within the margin. Agreement between methods doesn't show that they're right.", "quantities": [{"quantity": "the static energy of sublimation, in kJ/mol", "methods_and_checks": ["Plane-wave PAW DFT in VASP 6.6.1, at 520 eV, without spin–orbit coupling. rev-vdW-DF2 relaxed the crystal, with its cell and in its starting symmetry unless a mode at Γ proved clearly unstable, and the free molecule. r²SCAN-D4, r²SCAN+rVV10 and, in all but the dearest crystals, PBE0-D4 are single points on those structures. The compound is taken to stay this crystal and to evaporate whole: melting, other crystal forms, the loss of a ligand and decomposition weren't calculated, so a value doesn't show that it can be sublimed. In a check against measurements, rev-vdW-DF2 met our marks for enthalpies and temperatures, but missed our mark for changes between like compounds. They're mostly halides, carbonyls, cyclopentadienyls and β-diketonates, with no amide or alkoxide. Some vibrations, single points and gases' shapes were redone after its first scores. On 69 measured crystals the enthalpy's mean error was 13% in rev-vdW-DF2, 13% in r²SCAN-D4, 19% in r²SCAN+rVV10 and 11% in PBE0-D4, with biases of +8%, +3%, +17% and +3%. Part of that is the measurements', as two of one compound differ by 13% on average, in the 39 that have several. In rev-vdW-DF2 the change between 92 like pairs was off by 14 kJ/mol (81% of its mean size), with the right sign in 40 of the 53 changes of 10 kJ/mol or more. On 29, the kelvins at which a measured pressure is reached were off by 8%, 12%, 8% and 12%, in that order of methods, and the pressures by a mean 1.0, 1.6, 1.0 and 1.7 powers of ten. For the 16 metal-organics, hypothetical packings included, log10 of the calculated pressure over the measured one averaged +1.2, +1.9, +0.1 and +2.4, and 9 M(acac)3's entropies of sublimation were 12 to 20% too high, which r²SCAN+rVV10's high enthalpies offset. Hypothetical packings were off by 24% in 25 enthalpies and 15% in 6 temperatures, in rev-vdW-DF2. The worst temperature, ZrBr4's, was off by -44%."], "members": [{"member": "Cu(C9H27Si4)(C5H8N2) (C9H27Si4 is C[Si](C)(C)[Si-]([Si](C)(C)C)[Si](C)(C)C; C5H8N2 is Cn1[c-][n+](C)cc1) in C2/c, COD 7033790", "rev-vdW-DF2": 142.9, "r²SCAN-D4": 129.8, "r²SCAN+rVV10": 142.8, "PBE0-D4": 129.3}, {"member": "Cu(C8H23Si3)(C11H20N2) (C8H23Si3 is CC[Si-]([Si](C)(C)C)[Si](C)(C)C; C11H20N2 is CC(C)(C)n1[c-][n+](C(C)(C)C)cc1) in P-1, COD 7033796", "note": "Free Cu(C8H23Si3)(C11H20N2) has 1 mode under 15 cm⁻¹ in size. Unless it's only a group's turning, such a mode swings too far in the harmonic model, and each may overstate the pressure two to four times.", "rev-vdW-DF2": 153.1, "r²SCAN-D4": 134.0, "r²SCAN+rVV10": 152.0, "PBE0-D4": 132.3}], "agreement": {"margin": 2.0, "all methods": {"on_each_member's_sign": {"agree": 2, "disagree": 0}, "on_each_pair's_order": {"agree": 1, "disagree": 0}}, "r²SCAN-D4 against rev-vdW-DF2": {"on_each_member's_sign": {"agree": 2, "disagree": 0}, "on_each_pair's_order": {"agree": 1, "disagree": 0}, "mean_difference": -16.1, "mean_absolute_difference_as_percent_of_the_mean_size": 10.9, "mean_absolute_difference_in_changes_between_members_as_percent_of_their_mean_size": 58.8}, "r²SCAN+rVV10 against rev-vdW-DF2": {"on_each_member's_sign": {"agree": 2, "disagree": 0}, "on_each_pair's_order": {"agree": 1, "disagree": 0}, "mean_difference": -0.6, "mean_absolute_difference_as_percent_of_the_mean_size": 0.4, "mean_absolute_difference_in_changes_between_members_as_percent_of_their_mean_size": 9.8}, "PBE0-D4 against rev-vdW-DF2": {"on_each_member's_sign": {"agree": 2, "disagree": 0}, "on_each_pair's_order": {"agree": 1, "disagree": 0}, "mean_difference": -17.2, "mean_absolute_difference_as_percent_of_the_mean_size": 11.6, "mean_absolute_difference_in_changes_between_members_as_percent_of_their_mean_size": 70.6}}}]}